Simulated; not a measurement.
{"formula": "Ag2CdZn3Ga2S8", "space_group": "P1", "property": "point defect", "of": {"defect": "Cd vacancy"}, "method": {"name": "DD-RSH-CAM supercell at one k-point, with the atoms held where r²SCAN left them after a search in PBEsol, and corrected for its size", "program": "VASP 6.6.1, with our DFT code for the band gap and the permittivities, and pydefect 0.10.1 for the correction", "known_error": "This sort of defect wasn't checked systematically, but donors' levels deeper than 0.1 eV were 0.4 eV from measured ones on average, and anion vacancies' 0.2 eV."}, "notes": ["Charges from +4 to −2 were calculated, in a supercell of 64 atoms whose images lie 12.2 Å apart. There, at one mean-value k-point, away from Γ, VASP relaxed 45 defect structures with PBEsol, and then, with r²SCAN, the best at each charge that the defect held. A relaxation stops, often at its first step in the second functional, once it is predicted to gain under 4 meV more in the first or 8 meV in the second, and that gain is counted. One that runs out of steps may have up to 50 meV left. The size correction (after Kumagai and Oba) uses a static permittivity of 8.6 to 9.0 by axis.", "At a charge of 0 or above, the vacancy's holes can bond the anions around it in many ways. So further starting structures brought those anions together, or moved one towards the empty site. The most promising new structures, if any, were also relaxed in r²SCAN, and count where it finds them clearly lower. A still lower one isn't ruled out.", "Only the nearest neighbours are listed, so longer bonds may be left out.", "The remaining notes are on the crystal's structure and ground state.", "r²SCAN puts Cu's and Ag's filled d levels too high, so such a compound's gap is typically 0.6 to 1.1 eV too narrow, and can close."], "caution": "Some of these results are doubtful; see the notes after them.", "values": {"host_band_gap_eV": 3.29, "stable_charges": [2, 0, -2], "further_charges_may_be_stable": true, "transition_levels": [{"charges": "+2/0", "above_valence_band_eV": 0.82, "below_conduction_band_eV": 2.47}, {"charges": "0/-2", "above_valence_band_eV": 1.23, "below_conduction_band_eV": 2.05}]}, "structure": {"cell": {"a": 6.421, "b": 6.683, "c": 7.917, "alpha": 90.15, "beta": 90.03, "gamma": 89.86}, "sites": [["Ag", "1a", 0, 0, 0], ["Ag", "1a", 0.4882, 0.3203, 0.515], ["Cd", "1a", 0.9903, 0.4999, 0.2605], ["Zn", "1a", 0.4889, 0.8412, 0.2557], ["Zn", "1a", 0.4868, 0.833, 0.7584], ["Zn", "1a", 0.9888, 0.4995, 0.7581], ["Ga", "1a", 0.4896, 0.3445, 1.0032], ["Ga", "1a", 0.985, 0.9879, 0.5137], ["S", "1a", 0.3424, 0.9647, 0.5087], ["S", "1a", 0.3532, 0.5067, 0.775], ["S", "1a", 0.3851, 0.5047, 0.2431], ["S", "1a", 0.3915, 0.0129, 0.0058], ["S", "1a", 0.8438, 0.3524, 0.9934], ["S", "1a", 0.8523, 0.8547, 0.2726], ["S", "1a", 0.8528, 0.823, 0.7412], ["S", "1a", 0.8839, 0.3138, 0.5241]], "relaxed_in": "r²SCAN", "starting_structure": "a calculated one from the Materials Project"}, "ground_state": {"method": "r²SCAN", "program": "our DFT code", "energy_above_hull_meV_per_atom": 8, "magnetic_order": "none"}, "notes_on_the_results": {"notes": ["VASP then ran DD-RSH-CAM on five of the defect's structures and on the perfect cell, with the atoms held. Those are the states that were stable in r²SCAN or might become so, and the hybrid hasn't tested any other charge. The valence-band top is the perfect cell's highest level, moved by r²SCAN's step from its k-point to the true top, and the gap of 3.3 eV is DD-RSH-CAM's by our DFT code. DD-RSH-CAM's share of exact exchange falls from 100% at short range to 17% at long range, which is the inverse of the crystal's electronic permittivity, and is half way between at 0.4 Å.", "A hybrid can put a charge's structures and spins in another order than r²SCAN does, and tends to favour bonds between anions. So any other one that r²SCAN had relaxed was to be repeated too, if by r²SCAN's differences of energy it would come within 0.2 eV of being stable in DD-RSH-CAM, within 0.5 eV at a charge that DD-RSH-CAM hadn't yet run, or within 0.8 eV where it has more such bonds than r²SCAN's choice. That added one run, at a charge of +2, but that changes none of the stable states. Three further states at a charge of +4, +3 and +1 were left out, since r²SCAN holds their carriers only loosely. One of them may be stable all the same.", "As the Fermi level rises through the gap, the defect's charge goes from +2 to 0, then −2. (+2/0) lies 0.82 eV above the valence-band top and 2.47 eV below the conduction-band bottom. It takes more than one electron at once, and there the charge +1 lies at most 0.82 eV higher (which is what a free hole adds to the charge of 0), so the size of any negative U isn't known. (0/−2) lies 1.23 eV above the valence-band top and 2.05 eV below the conduction-band bottom. It takes more than one electron at once, but there the charge −1 lies 0.07 eV higher, so near that a negative U isn't shown.", "Counting from the valence-band top, the study from r²SCAN's energies, in HSE06's gap of 2.7 eV, has (+2/−1) unsettled at 0.41 eV; (−1/−2) at 1.05 eV. That puts (−1/−2) 1.61 eV below HSE06's conduction-band bottom. That study's energy at a charge of −1 isn't plain r²SCAN's, whose self-interaction tends to spread a carrier. The trapped hole's energy is taken from its orbital, as calculated in the same structure without that carrier.", "At a charge of −2, its 4 nearest S (at first 2.51 to 2.54 Å away) move about 0.2 Å inwards. At a charge of 0, one S atom nearby moves 1.2 Å towards the site, and then has 1 S at 2.11 Å, 1 Zn at 2.37 Å and 1 Ag at 2.52 Å, while one other S atom moves 0.7 Å towards the site. At a charge of +2, one S atom nearby moves 3.0 Å, into the empty site, and then has 2 S at 2.09 to 2.19 Å.", "At a charge of +2, DD-RSH-CAM leaves a force of 0.7 eV/Å, net of any in the perfect cell, on an atom, so that state might gain up to some tenths of an eV by relaxing. With self-interaction taken out, the study in r²SCAN traps a hole 1.05 eV from the valence-band top, at a charge of −1. Methods can differ by half an eV or more on such a carrier, even on one structure."]}, "run_times": {"this_property": ["Our DFT code, r²SCAN DFPT permittivity and Born charges with their ground state (16 atoms, 48 k-points, further k-points of its own for the field's response): 2.2 min on 16 vCPUs (AMD EPYC).", "Our DFT code, RPA@r²SCAN dielectric matrix at one q-point with its ground state (16 atoms, 2 k-points, 1,417 empty bands, 150 eV screening cutoff): 36 s on 16 vCPUs (AMD EPYC).", "Our DFT code, DD-RSH-CAM single point (16 atoms, 36 k-points): 5.8 min on 16 vCPUs (AMD EPYC).", "Our DFT code, DD-RSH-CAM's screened stand-in single point with band energies (16 atoms, 36 k-points, bands at 1 k-point): 8.6 min on 16 vCPUs (AMD EPYC).", "Our DFT code, r²SCAN single point (16 atoms, 36 k-points): 23 s on 4 vCPUs (AMD EPYC).", "Our DFT code, HSE06 single point with band energies (16 atoms, 36 k-points, bands at 1 k-point): 5.1 min on 16 vCPUs (AMD EPYC).", "Our DFT code, r²SCAN single point with band energies (16 atoms, 60 k-points, bands at 4 k-points): 17 s on 16 vCPUs (AMD EPYC).", "Our DFT code, r²SCAN DFPT Γ-point phonons, permittivity and Born charges with their ground state (16 atoms, 48 k-points, further k-points of its own for the field's response): 3.4 min on 16 vCPUs (AMD EPYC).", "pydefect, finite-size charge corrections, 52 runs: 2 to 4 s each on 4 vCPUs (AMD EPYC), summing to 2.0 min.", "Its runs, timed or not, include those on the perfect crystal, and the semilocal search for the defect's structures."]}}